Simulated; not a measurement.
{"material": "perovskite SrHfO₃, as a (001) film at −2% biaxial strain", "wanted": "its permittivity, soft modes and gap, as a capacitor's dielectric", "series": ["perovskite SrMO₃, as a (001) film at −2% biaxial strain: M changes", "perovskite SrHfO₃, as a (001) film under biaxial strain: the strain changes", "perovskite SrHfO₃, as a (hkl) film at −2% biaxial strain: the film's plane changes", "perovskite AHfO₃, as a (001) film at −2% biaxial strain: A changes"], "method": "Plane-wave PAW DFT in VASP 6.6.1 (a patched build, r10), at 0 K and without spin, in a neutral periodic cell, Sr₄Hf₄O₁₂. It has a cutoff of 600 eV, mostly the GW potentials, a correction for Pulay stress, and 16 k-points, moved a quarter of a step off Γ. The learned potential PET-MAD searched for distortions from 34 shaken starts, in 2 orientations, and PBEsol relaxed its lowest 3 minima and went on from the lowest. Each functional relaxed the atoms and the lattice itself, and went on downhill wherever a vibration at Γ was unstable, alone or with a strain, whose stiffness was taken from the learned potential. So only distortions with this cell's period were tried. The film is a bulk cell with no surfaces, which can stretch and shear out of its plane. Its strain is counted from the stress-free cell's lattice in the same functional, made cubic at its own volume, and is positive in tension. Force constants are by central differences: along all 57 directions in PBEsol, and along the soft and polar ones (13 in r²SCAN+rVV10 and 12 in the LDA) in the others, with PBEsol's between the rest. Optical permittivities and Born charges are by perturbation theory, which VASP doesn't have for meta-GGAs. So each permittivity that is labelled r²SCAN+rVV10 has that functional's structure and forces, but PBEsol's optical part and Born charges on that structure. For fields of 1 MV/cm, the atoms are relaxed at fixed strain under the field's forces on their zero-field Born charges, with the symmetry that the field leaves. Gaps are on a finer mesh through Γ. A hybrid's is for the r²SCAN+rVV10 structure, as PBEsol's gap there plus the hybrid's change from it on a coarse mesh. The dielectric-dependent hybrid is PBE0 with its share of exact exchange set to 1 over PBEsol's mean optical permittivity there.", "definitions": "Permittivities are relative and at fixed strain, for one domain with classical ions at 0 K, and have no part from moving walls, hopping defects or carriers. a, b and c are the conventional axes of the ideal perovskite structure, as this cell deforms them. Where it shears them, values along a, b and c are along the three perpendicular directions that lie nearest to them. A mean is a third of the trace. A numerical range is for every force constant being 0.1 eV/Å² stiffer or softer, and a permittivity is given as over a value where a direction that carries a dipole is too flat to resolve. The permittivity between two fields is the change in electric displacement over the change in field, each applied to the relaxed cell. An axis's soft mode is the lowest transverse vibration that gives at least a tenth of the ions' permittivity along it, or else the one that gives most. Where several give about a tenth, a slight change in the forces can change which that is. Even with no strain, a film's plane can split equal vibrations, and so their share. A negative frequency is an imaginary one. A polar distortion is one that allows a polarisation which the ions on their ideal sites wouldn't, and may be only a dopant's off-centring. Shifts are from the nearest ideal sites, less the anions' mean shift. Their polarisation has no part from the electrons, and includes that of the atoms that move around a dopant or vacancy, which isn't ferroelectricity. Space groups hold within 0.012 Å, and coordinations are Hoppe's effective ones. A cell's framework is the bonds of the cations on Hf's sites, up to 1.3 times each one's mean length. The cell counts as its phase while it keeps most of the ideal framework's bonds, gains few others, and keeps roughly its shape, so it may be tilted, distorted, or rebuilt around a dopant.", "known_errors": ["Against measurements, where the first method is judged by marks that were set beforehand. In these checks alone, a cell with any polar distortion counts as having a 1/ε of 0, since none of the measured crystals is ferroelectric.", "1/ε of zirconates, hafnates, scandates and like perovskites at room temperature, in r²SCAN+rVV10, PBEsol and the LDA: 22 values are off by a mean 10%, 13% and 11%, or with signs −2.5%, −8% and −2.3% (mark 20%). That passes.", "1/ε between undoped oxides or their axes, in r²SCAN+rVV10, PBEsol and the LDA: 20 changes are off by 23%, 24% and 26% of their mean size (mark 50%); the sign is right in 20, 20 and 20 of 20 (mark 80%). That passes. Scored again afterwards, with each polar cell's own permittivity: 20 changes are off by 24%, 26% and 26% of their mean size; the sign is right in 20, 19 and 20 of 20.", "Anatase's soft mode under strain, with no measurement on strained rutile, in r²SCAN+rVV10, PBEsol and the LDA: 3 changes are off by 113%, 121% and 62% of their mean size (mark 50%); the sign is right in 3, 3 and 3 of 3 (mark 100%). That misses.", "The permittivity in a field has no check against measurements for such oxides.", "Undoped oxides' soft modes at room temperature, in r²SCAN+rVV10, PBEsol and the LDA: 11 values are off by a mean 17%, 27% and 15%, or with signs −14%, −27% and −9% (mark 15%). That misses.", "Lattice constants from rutile to RuO₂, IrO₂ and SnO₂, in r²SCAN+rVV10, PBEsol and the LDA: 6 changes are off by 10%, 17% and 16% of their mean size (mark 20%); the sign is right in 6, 6 and 6 of 6 (mark 100%). That passes.", "Undoped oxides' lattice constants at room temperature, in r²SCAN+rVV10, PBEsol and the LDA: 12 values are off by a mean 0.2%, 0.3% and 1.2%, or with signs −0.2%, −0.3% and −1.2% (mark 0.5%). That passes.", "Undoped oxides' optical permittivity, which for the first method is PBEsol's on its structure, in r²SCAN+rVV10, PBEsol and the LDA: 7 values are off by a mean 15%, 16% and 15%, or with signs 15%, 16% and 15% (mark 10%). That misses.", "Undoped oxides' gaps, mostly optical ones, in HSE06, the dielectric-dependent hybrid, r²SCAN+rVV10, PBEsol and the LDA: 18 values are off by a mean 8%, 6%, 29%, 42% and 40%, or with signs −2.6%, 3.0%, −29%, −42% and −40% (mark 10%); 11 changes are off by 38%, 20%, 38%, 48% and 43% of their mean size (mark 50%); the sign is right in 10, 11, 10, 9 and 10 of 11 (mark 80%). That passes.", "A ferroelectric cell's permittivity is that of one frozen domain. So a dopant or strain that makes it more polar can lower it here, and yet raise it at room temperature, by bringing the Curie point nearer. No such permittivity has a check against measurements.", "A finer k-mesh moved a soft mode's force constant by up to 0.1 eV/Å² in rutile, anatase and SrTiO₃, which is about 3% of a permittivity of 100, and 30% of one of 1,000. Equivalent axes can differ by as much. Four cases were repeated whole on finer meshes, which moved their gaps by under 1%.", "In the first 63 repeats in Quantum ESPRESSO, with other potentials, PBEsol's 1/ε differed by a median 3%. Soft crystals differed more: KTaO₃'s permittivity was about 330 here and 2,500 there, and BaO's 109 and 75.", "The learned potential slightly favours polar forms. Of the first 135 cells that were searched again from another seed, two ended lower, by 1 and 4 meV per formula unit. "], "static_permittivity_normal_to_the_film": {"r²SCAN+rVV10": 32.7, "PBEsol": 35.3, "LDA": 32.8}, "static_permittivity_along_a_b_c": {"r²SCAN+rVV10": [23.8, 23.6, 32.7], "PBEsol": [24.0, 25.5, 35.3], "LDA": [22.5, 24.3, 32.8]}, "mean_static_permittivity": {"r²SCAN+rVV10": 26.7, "PBEsol": 28.2, "LDA": 26.5}, "principal_static_permittivities": {"r²SCAN+rVV10": [21.8, 23.6, 34.7], "PBEsol": [22.9, 25.5, 36.4], "LDA": [21.6, 24.3, 33.7]}, "optical_permittivity_along_a_b_c": {"PBEsol on the r²SCAN+rVV10 structure": [4.43, 4.42, 4.49], "PBEsol": [4.44, 4.42, 4.49], "LDA": [4.47, 4.45, 4.51]}, "normal to the film": {"static_permittivity's_numerical_range": {"r²SCAN+rVV10": [31.8, 33.6], "PBEsol": [34.4, 36.3], "LDA": [32.0, 33.6]}, "permittivity_between_fields_of_±1_MV_per_cm": {"r²SCAN+rVV10": 32.4, "PBEsol": 35.4, "LDA": 32.8}, "polarisation_gained_in_each_field_uC_per_cm2": {"r²SCAN+rVV10": [2.78, 2.78], "PBEsol": [3.05, 3.05], "LDA": [2.82, 2.82]}, "energy_stored_in_each_field_J_per_cm3": {"r²SCAN+rVV10": [1.38, 1.38], "PBEsol": [1.53, 1.53], "LDA": [1.41, 1.41]}}, "soft_mode_along_a_b_c_per_cm": {"r²SCAN+rVV10": [132, 141, 90], "PBEsol": [133, 135, 171], "LDA": [141, 141, 172]}, "its_share_of_the_ions'_permittivity": {"r²SCAN+rVV10": [0.21, 0.17, 0.13], "PBEsol": [0.2, 0.18, 0.34], "LDA": [0.17, 0.16, 0.34]}, "the_cell's_lowest_and_highest_optical_vibration_per_cm": {"PBEsol": [78, 838]}, "gap_eV": {"r²SCAN+rVV10": 4.8, "PBEsol": 4.19, "LDA": 4.15, "HSE06": 5.89, "dielectric-dependent hybrid": 6.41}, "dielectric-dependent_hybrid's_share_of_exact_exchange": 0.225, "space_group": {"r²SCAN+rVV10": "P2_1/m", "PBEsol": "P2_1/m", "LDA": "P2_1/m"}, "a_b_c_A": {"r²SCAN+rVV10": [3.994, 3.994, 4.142], "PBEsol": [3.99, 3.99, 4.133], "LDA": [3.956, 3.956, 4.1]}, "angles_deg": {"r²SCAN+rVV10": [90.0, 90.0, 90.0], "PBEsol": [90.0, 90.2, 90.0], "LDA": [90.0, 90.2, 90.0]}, "volume_per_formula_unit_A3": {"r²SCAN+rVV10": 66.07, "PBEsol": 65.8, "LDA": 64.16}, "mean_polar_shift_of_Hf_along_a_b_c_A": {"r²SCAN+rVV10": [0.0, 0.0, 0.0], "PBEsol": [0.0, 0.0, 0.0], "LDA": [0.0, 0.0, 0.0]}, "mean_angle_at_the_anions_that_join_octahedra_deg": {"r²SCAN+rVV10": 156.9, "PBEsol": 155.5, "LDA": 154.7}, "as_a_film": {"normal_along_a_b_c": [0.0, 0.0, 1.0], "mean_stress_in_the_plane_GPa": {"r²SCAN+rVV10": -6.6, "PBEsol": -6.6, "LDA": -7.0}, "energy_over_the_stress-free_cell_meV_per_formula_unit": {"r²SCAN+rVV10": 56.5, "PBEsol": 54.8, "LDA": 56.6}}, "what_explains_them_in_r²SCAN+rVV10": {"by_element": {"Sr": {"mean_bond_A": 2.655, "shortest_bond_A": 2.464, "coordination": 8.0, "largest_shift_A": 0.13, "mean_PBEsol_born_charge_along_a_b_c_e": [2.48, 2.44, 2.62]}, "Hf": {"mean_bond_A": 2.063, "shortest_bond_A": 2.047, "coordination": 6.0, "largest_shift_A": 0.0, "mean_PBEsol_born_charge_along_a_b_c_e": [5.76, 5.78, 5.61]}, "O": {"largest_shift_A": 0.47, "mean_PBEsol_born_charge_along_a_b_c_e": [-2.74, -2.74, -2.74]}}, "framework's_bonds": {"ideal": 24, "lost": 0, "new": 0}, "valence_edge": {"over_the_mean_potential_at_the_oxygen_cores_eV": 121.52, "elements'_shares": {"O": 0.93, "Hf": 0.06}}, "conduction_edge": {"over_the_mean_potential_at_the_oxygen_cores_eV": 126.31, "elements'_shares": {"Hf": 0.81, "Sr": 0.12, "O": 0.07}}}, "changes": {"from": "perovskite SrHfO₃, as a (001) film at 0% biaxial strain", "1000 over the static permittivity normal to the film": {"r²SCAN+rVV10": -6.2, "PBEsol": -5.8, "LDA": -6.2, "methods_agree_on_the_sign": "yes"}, "1000 over the mean static permittivity": {"r²SCAN+rVV10": 1.3, "PBEsol": 2.2, "LDA": 2.2, "methods_agree_on_the_sign": "yes"}, "the permittivity between fields of ±1 MV/cm normal to the film": {"r²SCAN+rVV10": 5.1, "PBEsol": 6.1, "LDA": 5.5, "methods_agree_on_the_sign": "yes"}, "the gap, in eV": {"r²SCAN+rVV10": 0.03, "PBEsol": 0.01, "LDA": 0.02, "HSE06": 0.04, "dielectric-dependent hybrid": 0.03, "methods_agree_on_the_sign": "too close to tell"}}, "r²SCAN+rVV10_structure": {"cell_A": [[3.994, 0.0, 4.142], [-3.994, 0.0, 4.142], [0.0, -7.988, 0.0]], "fractional_positions": {"Sr": "0.0052 0.0222 0.5000; 0.9948 0.9778 0.0000; 0.4937 0.5222 0.5000; 0.5063 0.4778 0.0000", "Hf": "0.0000 0.5000 0.7500; 0.0000 0.5000 0.2500; 0.5000 0.0000 0.7500; 0.5000 0.0000 0.2500", "O": "0.9223 0.5074 0.5000; 0.0777 0.4926 0.0000; 0.2757 0.2756 0.6992; 0.5768 0.9669 0.5000; 0.2757 0.2756 0.3008; 0.4232 0.0331 0.0000; 0.2240 0.7763 0.7203; 0.2240 0.7763 0.2797; 0.7760 0.2237 0.7797; 0.7243 0.7244 0.8008; 0.7760 0.2237 0.2203; 0.7243 0.7244 0.1992"}}, "run_times": ["a search with the learned potential PET-MAD, 2 runs (20 atoms): 61 to 66 s each on 16 vCPUs (AMD EPYC, Intel Xeon).", "PBEsol relaxation in VASP, 6 runs (20 atoms): 121 to 302 s each on 16 vCPUs (AMD EPYC, Intel Xeon).", "PBEsol forces on displaced atoms in VASP, 5 runs (20 atoms): 451 to 903 s each on 16 vCPUs (AMD EPYC, Intel Xeon).", "r²SCAN+rVV10 relaxation in VASP, 2 runs (20 atoms): 673 to 967 s each on 16 vCPUs (AMD EPYC, Intel Xeon).", "PBEsol permittivity and Born charges by perturbation theory in VASP, 3 runs (20 atoms): 495 to 544 s each on 16 vCPUs (AMD EPYC).", "r²SCAN+rVV10 forces on displaced atoms in VASP, 6 runs (20 atoms): 603 to 811 s each on 16 vCPUs (AMD EPYC, Intel Xeon).", "r²SCAN+rVV10 relaxation under constant forces in VASP (20 atoms): 626 s on 16 vCPUs (Intel Xeon).", "r²SCAN+rVV10 levels on a fine mesh in VASP (20 atoms): 342 s on 16 vCPUs (Intel Xeon).", "PBEsol relaxation under constant forces in VASP (20 atoms): 163 s on 16 vCPUs (AMD EPYC).", "PBEsol levels on a fine mesh in VASP, 3 runs (20 atoms): 200 to 236 s each on 16 vCPUs (AMD EPYC).", "LDA relaxation in VASP, 2 runs (20 atoms): 164 to 301 s each on 16 vCPUs (AMD EPYC, Intel Xeon).", "LDA forces on displaced atoms in VASP, 4 runs (20 atoms): 120 to 584 s each on 16 vCPUs (AMD EPYC, Intel Xeon).", "LDA permittivity and Born charges by perturbation theory in VASP (20 atoms): 458 s on 16 vCPUs (AMD EPYC).", "LDA relaxation under constant forces in VASP (20 atoms): 127 s on 16 vCPUs (Intel Xeon).", "LDA levels on a fine mesh in VASP (20 atoms): 158 s on 16 vCPUs (AMD EPYC).", "HSE06 single point in VASP, 2 runs (20 atoms): 495 to 683 s each on 32 vCPUs (AMD EPYC).", "dielectric-dependent hybrid single point in VASP (20 atoms): 425 s on 32 vCPUs (Intel Xeon)."]}